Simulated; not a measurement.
{"formula": "CoCl2", "space_group": "R-3m", "property": "the band gap in LAK, TASK, mTASK or HLE17, semilocal stand-ins for a hybrid", "method": {"name": "a meta-GGA made for gaps, starting from the crystal as relaxed in r²SCAN+U+rVV10 (U = 2.3 eV on Co)", "program": "VASP 6.6.1", "settings": {"functional": "LAK"}, "run_in": "LAK", "in_general": "Each meta-GGA is self-consistent on the ground state's structure and magnetic order, without spin–orbit coupling. Against measured gaps, our mean signed errors for s–p semiconductors and for insulators over 4.5 eV were: TASK +0.1 and −0.5 eV, mTASK +0.4 and +0.5, LAK −0.2 and −2.4, HLE17 −0.3 and −1.7, and r²SCAN −0.6 and −2.5. All were low for oxides with empty d shells, and TASK averaged −0.7 in oxides and fluorides. VASP gives the levels, and our own scripts find the band edges. Any check in GPAW calls Libxc through a wrapper of our own for LAK and HLE17, and makes some of its PAW files afresh."}, "structure": {"cell": {"a": 3.555, "c": 17.177}, "sites": [["Co", "3a", 0, 0, 0], ["Cl", "6c", 0, 0, 0.2559]], "relaxed_in": "r²SCAN+U+rVV10 (U = 2.3 eV on Co)", "starting_structure": "a measured one from the Crystallography Open Database"}, "values": {"band_gap_in_LAK_in_eV": 1.77, "excess_of_the_least_direct_gap_over_the_band_gap_in_LAK_in_eV": 0.07}, "notes_on_the_results": {"notes": ["Band gap in LAK, by VASP, on the structure and in the magnetic order that r²SCAN+U+rVV10 gave: 1.77 eV, indirect. The least direct gap is 1.84 eV. That is in the zone of the magnetic cell, which is twice as large as the crystal's primitive cell and folds its bands. It has no U, but was started by a run in r²SCAN with one, in the ground state's filling of the d orbitals, and kept that filling.", "Band gap in r²SCAN+U+rVV10 itself, by our DFT code in the ground state: 3.16 eV, indirect.", "Moments within atomic spheres in LAK: Co 2.64 μB (r²SCAN+U+rVV10 has 2.67)."]}, "run_times": {"this_calculation": ["VASP, LAK ground state and band-edge search, including its r²SCAN+U start (6 atoms, 100 k-points, spin-polarised): 2.9 min on 16 vCPUs (AMD EPYC)."]}}